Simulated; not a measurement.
{"formula": "CaSO4", "space_group": "P6_222", "property": "effective masses", "method": {"name": "r²SCAN without spin–orbit coupling or phonons, as the bare bands' conductivity masses, averaged over each edge's carriers at 300 K", "program": "The DFT code and BoltzTraP2 26.3.1", "known_error": "We have no test on bands as narrow as its holes', whose masses depend strongly on the functional, and whose real carriers often hop as small polarons, while in our tests the electrons' masses of 12 semiconductors were 8% off HSE06's."}, "notes": ["A carrier's mass is the harmonic mean over directions.", "The distance to the next band is the least at one k-point, among the states within 0.1 eV of the edge.", "A density-of-states mass gives the effective density of states at 300 K, and can lie under the conductivity mass where a band isn't parabolic.", "The remaining notes are on the crystal's structure and ground state.", "A real form can lie above another if it is made at high pressure or temperature. DFT can also misrank two forms, as r²SCAN puts rutile above anatase, and hcp Co above bcc.", "The gap in r²SCAN is typically 20 to 30% too narrow, by our tests."], "values": {"electron_mass_mₑ": 0.66, "electron_masses_by_direction_mₑ": {"in the ab plane": 0.67, "along c": 0.65}, "electron_density_of_states_mass_mₑ": 0.65, "effective_density_of_conduction_states_at_300_K_per_cm3": 1.3e+19, "conduction_bottom_at": "Γ", "distance_to_the_next_conduction_band_eV": 1.34, "hole_mass_mₑ": 4.7, "hole_masses_by_direction_mₑ": {"in the ab plane": 5.4, "along c": 3.8}, "hole_density_of_states_mass_mₑ": 4.2, "effective_density_of_valence_states_at_300_K_per_cm3": 2.1e+20, "valence_top_at": "Γ", "distance_to_the_next_valence_band_eV": 0.13}, "structure": {"cell": {"a": 6.987, "c": 6.28}, "sites": [["Ca", "3c", 0.5, 0, 0], ["S", "3d", 0.5, 0, 0.5], ["O", "12k", 0.1363, 0.4472, 0.3082]], "relaxed_in": "r²SCAN", "starting_structure": "a measured one from the Crystallography Open Database"}, "ground_state": {"method": "r²SCAN", "program": "dft", "energy_above_hull_meV_per_atom": 13, "magnetic_order": "none"}, "notes_on_the_results": {"notes": ["The remaining notes are on the crystal's structure and ground state.", "The crystal lies 13 meV per atom above another structure of this formula, a measured one (COD 9017811) in space group Cmcm."]}, "run_times": {"this_property": ["r²SCAN single point with band energies, 2 runs (18 atoms, 4×4×4 k-mesh): 18 s (bands at 23 k-points) and 19 s (bands at 28 k-points) on 4 vCPUs (AMD EPYC).", "r²SCAN single point with band energies, 3 runs (18 atoms, 4×4×4 k-mesh): from 14 s (bands at 78 k-points) to 23 s (bands at 320 k-points) on 16 vCPUs, summing to 59 s.", "BoltzTraP2, band interpolation and Boltzmann transport (18 atoms, 7 bands, 105 irreducible k-points): 5 s on 4 vCPUs (AMD EPYC).", "Together these used 19 vCPU-minutes."]}}